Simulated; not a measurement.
{"formula": "HgCdO2", "space_group": "C2/m", "property": "point defect", "of": {"defect": "interstitial Cd"}, "method": {"name": "DD-RSH-CAM supercell at one k-point, with the atoms relaxed from where r²SCAN left them after a search in PBEsol, and corrected for its size", "program": "VASP 6.6.1, with our DFT code for the band gap and the permittivities, and pydefect 0.10.1 for the correction", "known_error": "This sort of defect wasn't checked systematically, but donors' levels deeper than 0.1 eV were 0.4 eV from measured ones on average, and anion vacancies' 0.2 eV; those tests had no relaxation in the hybrid."}, "notes": ["Charges from +2 to 0 were calculated, in a supercell of 64 atoms whose images lie 10.5 Å apart. There, at one mean-value k-point, away from Γ, VASP relaxed ten defect structures with PBEsol, and then, with r²SCAN, the best at each charge that the defect held. A relaxation stops, often at its first step in the second functional, once it is predicted to gain under 4 meV more in the first or 8 meV in the second, and that gain is counted. One that runs out of steps may have up to 50 meV left. The size correction (after Kumagai and Oba) uses a static permittivity of 7.7 to 10.9 by axis.", "Each charge's spin was chosen at a k-point that splits degenerate levels, and in PBEsol unless another came close there, so a higher one may be the true one. Only its likeliest places were calculated, so a lower one may have been missed. Only the nearest neighbours are listed, so longer bonds may be left out.", "In our tests on nine oxides of Zn, Cd or main-group metals, DD-RSH-CAM's gap was always wider than the measured one, by 0.7 eV on average. So this gap may be too wide, and levels may lie nearer one edge or both than is given.", "The remaining notes are on the crystal's structure and ground state.", "The gap of an oxide of Zn, Cd, In or tetravalent Sn in r²SCAN is often half the real one."], "caution": "Some of these results are doubtful; see the notes after them.", "values": {"host_band_gap_eV": 2.87, "stable_charges": [2, 1, 0], "further_charges_may_be_stable": true, "transition_levels": [{"charges": "+2/+1", "above_valence_band_eV": 1.9, "below_conduction_band_eV": 0.97}, {"charges": "+1/0", "above_valence_band_eV": 2.25, "below_conduction_band_eV": 0.62}], "capture_of_a_carrier": {"charge_before": 1, "captures": "hole", "zero_phonon_line_eV": 1.9, "relaxation_energy_eV": 0.87, "mean_phonon_energy_meV": 34, "huang_rhys_factor": null, "classical_barrier_to_nonradiative_capture_eV": 0.3, "emission_peak_if_radiative_eV": 1.03, "emission_width_at_300_K_eV": 0.53}}, "structure": {"cell": {"a": 6.036, "b": 3.473, "c": 6.241, "beta": 99.71}, "sites": [["Hg", "2a", 0, 0, 0], ["Cd", "2d", 0, 0.5, 0.5], ["O", "4i", 0.1336, 0, 0.3123]], "relaxed_in": "r²SCAN", "starting_structure": "a calculated one from the Materials Project"}, "ground_state": {"method": "r²SCAN", "program": "our DFT code", "energy_above_hull_meV_per_atom": 0, "magnetic_order": "none"}, "notes_on_the_results": {"notes": ["The perfect crystal gains by a distortion that a defect or a carrier set off in the larger supercell, so it is probably unstable at 0 K, and these numbers are for the undistorted form.", "VASP then relaxed the perfect cell and three of the defect's structures in DD-RSH-CAM, on the same lattice. The perfect cell's atoms moved by up to 0.01 Å, which gained 0.07 eV, and the defect's structures were given the same moves beforehand. The valence-band top is the perfect cell's highest level, moved by r²SCAN's step from its k-point to the true top. The gap of 2.87 eV is DD-RSH-CAM's by our DFT code on r²SCAN's structure, plus the 0.05 eV by which relaxing widened it at the cell's k-point. These values leave out spin–orbit coupling, which widens the ground state's gap by 0.04 eV. DD-RSH-CAM's share of exact exchange falls from 100% at short range to 19% at long range, which is the inverse of the crystal's electronic permittivity, and is half way between at 0.4 Å.", "With r²SCAN, VASP also ran the states that are stable or nearly so in a larger supercell, of 128 atoms whose images lie 13.9 Å apart, but at a charge of 0, a distortion arises there by which the perfect crystal itself gains 0.09 eV. In that cell the formation energy differs from the first cell's by roughly +0.1 eV at a charge of +2 and −0.1 eV at a charge of 0. That includes the effect of the cell's size, and where a state distorts the crystal, it is counted from the perfect crystal with that distortion. All these states keep the first cell's energies, which are less sure than usual, and the undistorted crystal is probably unstable at 0 K.", "As the Fermi level rises through the gap, the defect's charge goes from +2 to +1, then 0. (+2/+1) lies 1.90 eV above the valence-band top and 0.97 eV below the conduction-band bottom. (+1/0) lies 2.25 eV above the valence-band top and 0.62 eV below the conduction-band bottom. No negative state was found to be stable in the gap.", "Counting from the valence-band top, the study from r²SCAN's energies, in HSE06's gap of 1.9 eV, has (+2/+1) at 0.98 eV; (+1/0) at 1.33 eV. That puts (+2/+1) 0.96 eV and (+1/0) 0.60 eV below HSE06's conduction-band bottom. Not all of that study's levels are settled.", "At a charge of +2, it has 4 O at 2.11 to 2.34 Å. At a charge of +1, with one unpaired electron and 56% of the atoms' spin on one O and one Hg, it has 4 O at 2.08 to 2.29 Å, and one Hg atom has moved 1.3 Å away from it. At a charge of 0, it has 4 O at 2.09 to 2.34 Å, and one Hg atom has moved 1.3 Å away from it.", "The defect's own relaxation in DD-RSH-CAM gained 0.06 eV at +2, 0.17 eV at +1 and 0.13 eV at 0.", "At a charge of +1 the defect can capture a hole from the valence-band top, which frees 1.90 eV. The atoms then move, by 16.5 amu^½ Å in mass-weighted distance, and give 0.87 eV to phonons, so the emission peaks at 1.03 eV. By the forces that set off that motion, the phonons' mean energy is 34 meV, and so the Huang–Rhys factor is 26. That makes the band 0.40 eV wide at half its height in the cold, and 0.53 eV at 300 K. The two states' parabolas cross 0.30 eV up, which is the classical barrier to capture without light. Any error in DD-RSH-CAM's gap passes into these energies. Stiff modes rule the phonons' mean energy, and far softer ones the atoms' motion, so that Huang–Rhys factor can't be trusted. This hybrid's light wasn't checked against measurement.", "No run was made at a negative charge, since the search stops where PBEsol shows no level of the defect's own for more electrons, so such a state isn't ruled out."]}, "run_times": {"this_property": ["Our DFT code, r²SCAN DFPT permittivity and Born charges with their ground state (4 atoms, 324 k-points, further k-points of its own for the field's response): 33 s on 16 vCPUs (Intel Xeon).", "Our DFT code, RPA@r²SCAN dielectric matrix at one q-point with its ground state (4 atoms, 9 k-points, 579 empty bands, 150 eV screening cutoff): 7 s on 4 vCPUs (AMD EPYC).", "Our DFT code, DD-RSH-CAM single point (4 atoms, 256 k-points): 39 s on 16 vCPUs (AMD EPYC).", "Our DFT code, r²SCAN single point (4 atoms, 147 k-points): 7 s on 4 vCPUs (AMD EPYC).", "Our DFT code, HSE06 single point (4 atoms, 256 k-points): 23 s on 16 vCPUs (AMD EPYC).", "Our DFT code, r²SCAN single point with band energies (4 atoms, 288 k-points, bands at 4 k-points): 6 s on 4 vCPUs (AMD EPYC).", "Our DFT code, r²SCAN DFPT Γ-point phonons, permittivity and Born charges with their ground state (4 atoms, 324 k-points, further k-points of its own for the field's response): 33 s on 16 vCPUs (Intel Xeon).", "pydefect, finite-size charge corrections, 15 runs: 2 to 4 s each on 4 vCPUs, summing to 38 s.", "Its runs, timed or not, include those on the perfect crystal, and the semilocal search for the defect's structures."]}}